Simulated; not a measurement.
{"formula": "Cd3Se2S", "space_group": "Cc", "property": "point defect", "of": {"defect": "Se on S's site"}, "method": {"name": "DD-RSH-CAM supercell at one k-point, with the atoms held where r²SCAN+rVV10 left them after a search in PBEsol, and corrected for its size", "program": "VASP 6.6.1, with our DFT code for the band gap and the permittivities, and pydefect 0.10.1 for the correction", "known_error": "This sort of defect wasn't checked systematically, but donors' levels deeper than 0.1 eV were 0.4 eV from measured ones on average, and anion vacancies' 0.2 eV."}, "notes": ["Charges from +2 to −2 were calculated, in a supercell of 48 atoms whose images lie 11.2 Å apart. There, at one mean-value k-point, away from Γ, VASP relaxed 15 defect structures with PBEsol, and then, with r²SCAN+rVV10, the best at each charge that the defect held. A relaxation stops, often at its first step in the second functional, once it is predicted to gain under 4 meV more in the first or 8 meV in the second, and that gain is counted. One that runs out of steps may have up to 50 meV left. The size correction (after Kumagai and Oba) uses a static permittivity of 9.6.", "An electron that might trap itself beside it wasn't sought. Only the nearest neighbours are listed, so longer bonds may be left out.", "The remaining notes are on the crystal's structure and ground state.", "The gap in r²SCAN+rVV10 is typically 20 to 30% too narrow, by our tests."], "structure": {"cell": {"a": 7.366, "b": 12.766, "c": 7.362, "beta": 109.42}, "sites": [["Cd", "4a", 0, 0.0779, 0], ["Cd", "4a", 0.0025, 0.2439, 0.5121], ["Cd", "4a", 0.0154, 0.4163, 0.0131], ["Se", "4a", 0.3802, 0.084, 0.1332], ["Se", "4a", 0.3814, 0.2524, 0.6327], ["S", "4a", 0.3809, 0.4185, 0.1338]], "relaxed_in": "r²SCAN+rVV10", "starting_structure": "a calculated one from the Alexandria database"}, "values": {"host_band_gap_eV": 2.19, "stable_charges": [0], "transition_levels": []}, "ground_state": {"method": "r²SCAN+rVV10", "program": "our DFT code", "energy_above_hull_meV_per_atom": 3, "magnetic_order": "none"}, "notes_on_the_results": {"notes": ["VASP then ran DD-RSH-CAM on two of the defect's structures and on the perfect cell, with the atoms held. Those are the states that were stable in r²SCAN or might become so, and the hybrid hasn't tested any other charge. The valence-band top is the perfect cell's highest level, moved by r²SCAN's step from its k-point to the true top, and the gap of 2.2 eV is DD-RSH-CAM's by our DFT code. DD-RSH-CAM's share of exact exchange falls from 100% at short range to 16% at long range, which is the inverse of the crystal's electronic permittivity, and is half way between at 0.4 Å.", "The defect is neutral at every Fermi level, with no level found in the gap. No positive state was found to be stable in the gap (though the crossing (+2/0) lies only 0.16 eV inside the valence band). No negative state was found to be stable in the gap.", "Counting from the valence-band top, the study from r²SCAN+rVV10's energies, in HSE06's gap of 1.7 eV, has no level in the gap.", "At a charge of 0, it has 4 Cd at 2.63 Å, where S had 4 Cd at 2.54 Å."]}, "run_times": {"this_property": ["Our DFT code, r²SCAN DFPT permittivity and Born charges with their ground state (12 atoms, 80 k-points, 6×6×6 k-mesh for the density and further k-points of its own for the field's response): 3.9 min on 16 vCPUs (AMD EPYC).", "Our DFT code, RPA@r²SCAN dielectric matrix at one q-point with its ground state (12 atoms, 3 k-points, 1,362 empty bands, 150 eV screening cutoff): 53 s on 16 vCPUs (AMD EPYC).", "Our DFT code, DD-RSH-CAM single point (12 atoms, 60 k-points): 4.5 min on 16 vCPUs (AMD EPYC).", "Our DFT code, DD-RSH-CAM's screened stand-in single point with band energies (12 atoms, 60 k-points, bands at 1 k-point): 5.4 min on 16 vCPUs (AMD EPYC).", "Our DFT code, r²SCAN single point, 2 runs (12 atoms): 14 s (3×3×3 k-mesh) and 37 s (5×5×5 k-mesh) on 4 vCPUs (AMD EPYC).", "Our DFT code, r²SCAN single point with band energies (12 atoms, 3×3×3 k-mesh, bands at 78 k-points): 16 s on 16 vCPUs (AMD EPYC).", "Our DFT code, r²SCAN single point with band energies, 2 runs (12 atoms): 17 s (4×4×4 k-mesh, bands at 4 k-points) and 18 s (3×3×3 k-mesh, bands at 11 k-points) on 4 vCPUs (AMD EPYC).", "Our DFT code, HSE06 single point with band energies (12 atoms, 60 k-points, bands at 1 k-point): 3.4 min on 16 vCPUs (AMD EPYC).", "Our DFT code, r²SCAN DFPT Γ-point phonons, permittivity and Born charges with their ground state (12 atoms, 80 k-points, 6×6×6 k-mesh for the density and further k-points of its own for the field's response): 5.8 min on 16 vCPUs (AMD EPYC).", "pydefect, finite-size charge corrections, 15 runs: 2 to 3 s each on 4 vCPUs (AMD EPYC), summing to 36 s.", "Its runs, timed or not, include those on the perfect crystal, and the semilocal search for the defect's structures."]}}